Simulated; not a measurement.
{"formula": "Mo", "space_group": "Im-3m", "property": "the elastic constants, and the bulk, shear and Young's moduli", "method": {"name": "small strains, starting from the crystal as relaxed in rev-vdW-DF2", "program": "VASP 6.6.1", "run_in": "rev-vdW-DF2", "as_run": ["VASP strained the relaxed crystal, in rev-vdW-DF2."], "in_general": "The cell is strained slightly along each independent direction, its atoms are relaxed, and the elastic constants are read from the stresses, in the ground state's own method and magnetic order. The moduli are Hill's means for a dense polycrystal at 0 K. They say how a perfect crystal gives at first, and nothing of when it yields or breaks. Our DFT code, VASP or ABINIT gives the forces and stresses, and our own scripts fit the constants to them. Outside our DFT code they also relax the atoms, and they correct VASP's stress for its cutoff."}, "notes": ["VASP strained the relaxed crystal, in rev-vdW-DF2."], "structure": {"cell": {"a": 3.148}, "sites": [["Mo", "2a", 0, 0, 0]], "relaxed_in": "rev-vdW-DF2", "starting_structure": "a measured one from the Crystallography Open Database"}, "values": {"bulk_modulus_in_GPa": 270, "shear_modulus_in_GPa": 122, "Young's_modulus_in_GPa": 318}, "notes_on_the_results": {"notes": ["Elastic constants in GPa (atoms relaxed under strains of about 2%): C₁₁ = 477, C₁₂ = 166, C₄₄ = 104.", "A polycrystal, by Hill's mean: bulk modulus 270 GPa, shear modulus 122 GPa, Young's modulus 318 GPa, Poisson's ratio 0.30."]}, "run_times": {"this_calculation": ["The learned potential PET-OMat, finite-difference Hessian to precondition DFT's relaxation, 2 runs (1 atom): 1 s each on 4 vCPUs (Intel Xeon).", "VASP, rev-vdW-DF2 relaxation in a fixed cell for the elastic constants, 2 runs (1 atom, 30×30×30 k-mesh, 1 step): 83 s to 1.9 min each on 16 vCPUs (AMD EPYC).", "Together these used 52 vCPU-minutes."]}}